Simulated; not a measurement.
{"title": "The residual resistivity of NiSi (MnP type) with F on sites of Si, 3.1 for each 100 of all its sites, which is 6% of its Si sites", "composition, at.%": {"Ni": 50.0, "Si": 46.9, "F": 3.1}, "the perfect crystal": "NiSi (MnP type), Pnma (62)", "series": ["The residual resistivity of NiSi (MnP type) with F on sites of Si", "The residual resistivity of NiSi (MnP type) with defects, about 3 for each 100 of all the crystal's sites", "The residual resistivity of silicides with F on sites of Si, about 3 for each 100 of all the crystal's sites"], "method": "The Kubo–Greenwood formula, summed by our own script on the levels and velocities of plane-wave PAW DFT in VASP 6.6.1, in r²SCAN, PBEsol and LDA, all on structures that PBEsol relaxed at 520 eV on 2×2×2 k-points. Each method has one self-consistent run on each cell, on 8 other inequivalent k-points, at 400 eV, with a Gaussian smearing of 0.1 eV and the PBE PAW datasets F, Si and Ni. These cells have no spin, since PBEsol, begun with parallel moments, had kept none over 0.15 μB by the end of its relaxation, though its iterations can lose weak ones. A periodic cell conducts perfectly by itself, so each one's conductivity, as a mean over directions, was summed with an added scattering rate η of 0.1 to 0.5 eV (a Lorentzian's half width), and fitted to 1/(ρ + aη) + cη. The result is the cells' mean ρ, and the extrapolation is our own. The atoms are at rest, so it leaves out phonons, as well as grain boundaries, surfaces, spin–orbit coupling and localisation beyond the cell.", "structures found by": "Three supercells of different shapes each had 96 Ni and 96 Si sites. In each, 6 random Si atoms were replaced by F. Each cell was shaken and relaxed on the learned potential PET-MAD, and PBEsol then relaxed its atoms and its cell. The disorder is frozen in, and wasn't annealed. We didn't calculate whether the crystal would hold so much, or would hold it in this form, so a real film may instead have other defects, clusters or a second phase.", "our tests": "We compared about 680 of our results with about 3 defects for each 100 sites, in PBEsol, with the dilute limit by another method and program, which they needn't match exactly. In hosts with ample carriers, about 530 defects with no spin gave a median of 0.99 times that limit, with four fifths between 0.78 and 1.22 times, and all between 0.3 and 2.5. Another 70 weak scatterers, whose limit is under 5 µΩ·cm, gave 0.8 to 2.3 times, and 34 that were run with spin 0.2 to 1.9. In semimetals and other hosts with few carriers, 46 gave 0.1 to 3.3 times. That leaves out the cases that we call unresolved and ten whose guests lay in another place, and no larger amount was compared. The functionals share these errors, so their spread is no bound on them.", "lab check": "This method narrowly passed its lab check on crystals. r²SCAN (or PBEsol, for three with moments) was off by a factor of 1.32 on average, where our limit for passing is 1.35, against the measured residual resistivities of 21 crystals with 2 to 26% of vacancies or solutes. It gave 0.6 to 1.3 times the measured value, but 3.5 times for one nitride whose perfect crystal is unstable. It put in the right order all ten pairs that differ only in amount, and whose measured values differ by over 20%. None had interstitials or exchanged atoms, and none was of NiAl, TiN, Ru, Mo, Rh or Ir.", "doubts": ["Some of these results are doubtful; see the notes after them."], "results": {"r²SCAN": {"the residual resistivity, in µΩ·cm": 86.3, "the same from each cell alone, µΩ·cm": [70.1, 96.4, 92.4], "the same from η of 0.2 to 0.6 eV, µΩ·cm": 90.1, "the same for the perfect crystal, which should give zero, µΩ·cm": 0.9, "states at the Fermi level, per eV and atom": 0.27, "the perfect crystal's states there": 0.26}, "PBEsol": {"the residual resistivity, in µΩ·cm": 83.3, "the same from each cell alone, µΩ·cm": [67.9, 94.4, 87.5], "the same from η of 0.2 to 0.6 eV, µΩ·cm": 86.9, "the same for the perfect crystal, which should give zero, µΩ·cm": 0.9, "states at the Fermi level, per eV and atom": 0.29, "the perfect crystal's states there": 0.27}, "LDA": {"the residual resistivity, in µΩ·cm": 82.6, "the same from each cell alone, µΩ·cm": [67.6, 93.7, 86.6], "the same from η of 0.2 to 0.6 eV, µΩ·cm": 86.3, "the same for the perfect crystal, which should give zero, µΩ·cm": 0.9, "states at the Fermi level, per eV and atom": 0.29, "the perfect crystal's states there": 0.27}}, "the methods' range, as % of their mean": 4, "the resistivity over the number of defects for each 100 of all the sites, µΩ·cm": {"r²SCAN": 28, "PBEsol": 27, "LDA": 26}, "each element's rough share of the states at the Fermi level within the atoms' spheres, in r²SCAN, %": {"Ni": 82, "Si": 17, "F": 2}, "the relaxed cells, in PBEsol": {"density, g/cm³": 6.04, "the perfect crystal's density, g/cm³": 6.09, "swelling over the perfect crystal with as many sites, % by volume (unsure by 0.5 points or more)": 0.1, "the largest principal strain of any cell against the perfect crystal, at equal volumes, % (unsure by up to 2 points)": 4.1, "rms move of the atoms from their sites, Å": 0.12, "shortest and typical distance from an atom of the first element to the nearest of the second, Å": {"F–F": [2.54, 4.54], "F–Si": [2.64, 2.83], "F–Ni": [2.01, 2.04], "Si–Si": [2.55, 2.62], "Si–Ni": [2.19, 2.27], "Ni–Ni": [2.55, 2.65]}}, "the first cell": {"vectors, Å": [[0.014, 6.338, -11.437], [-10.453, -6.334, -5.704], [-10.467, 6.334, 5.729]], "atoms, Å": [["F", -14.16, 3.97, 0.45], ["F", -9.3, 2.37, -8.12], ["F", -9.33, 2.38, -2.36], ["F", -6.37, 7.12, -9.04], ["F", -17.08, 4.17, -9.13], ["F", -17.2, 6.77, -9.2], ["Si", -14.76, 0.81, -5.3], ["Si", -14.06, 2.39, -2.47], ["Si", -11.4, 2.35, -0.39], ["Si", -12.12, 0.81, -3.25], ["Si", -14.78, 0.87, 0.48], ["Si", -14.05, 8.68, -8.13], ["Si", -11.39, 8.69, -6.11], ["Si", -12.05, 7.07, -8.96], ["Si", -14.75, 3.95, -11.0], ["Si", -14.02, 5.53, -8.15], ["Si", -11.37, 5.57, -6.1], ["Si", -12.1, 3.99, -8.96], ["Si", -14.76, 3.98, -5.28], ["Si", -14.04, 5.49, -2.46], ["Si", -11.42, 5.57, -0.4], ["Si", -12.1, 3.95, -3.29], ["Si", -3.59, -0.8, -2.43], ["Si", -11.41, 11.86, -6.14], ["Si", -12.13, 3.93, 2.48], ["Si", -14.75, 7.12, -5.32], ["Si", -3.59, 2.36, -8.12], ["Si", -11.44, 8.7, -0.4], ["Si", -12.11, 7.12, -3.25], ["Si", -9.47, -2.34, -5.26], ["Si", -8.74, -0.75, -2.4], ["Si", -6.2, 5.54, -11.86], ["Si", -6.91, -2.41, -3.31], ["Si", -9.52, 0.83, -11.01], ["Si", -6.15, 2.36, -6.22], ["Si", -6.94, 0.87, -8.92], ["Si", -9.44, 0.82, -5.34], ["Si", -6.19, 2.39, -0.4], ["Si", -6.95, 0.89, -3.22], ["Si", -9.47, 0.78, 0.45], ["Si", -8.7, 8.64, -8.2], ["Si", -6.2, 8.71, -6.08], ["Si", -9.44, 3.93, -11.04], ["Si", -8.68, 5.58, -8.16], ["Si", -6.21, 5.58, -6.12], ["Si", -6.93, 3.92, -8.99], ["Si", -9.44, 3.93, -5.31], ["Si", -8.77, 5.52, -2.38], ["Si", -6.2, 5.56, -0.44], ["Si", -6.95, 3.87, -3.23], ["Si", -9.48, 3.97, 0.43], ["Si", -8.78, 5.52, 3.33], ["Si", -16.64, 5.54, -11.91], ["Si", -6.9, 3.92, 2.43], ["Si", -9.47, 7.13, -5.19], ["Si", -8.74, 8.78, -2.41], ["Si", -16.69, 2.42, -6.14], ["Si", -6.94, 7.16, -3.3], ["Si", -9.53, 7.1, 0.44], ["Si", -19.26, 2.39, -2.39], ["Si", -16.61, 2.45, -0.35], ["Si", -17.36, 0.79, -3.23], ["Si", -9.5, 10.29, -5.3], ["Si", -19.25, 5.5, -8.13], ["Si", -16.7, 5.56, -6.12], ["Si", -4.3, 0.74, -5.25], ["Si", -3.57, 2.37, -2.43], ["Si", -11.39, -3.96, -6.13], ["Si", -1.66, 0.8, -3.26], ["Si", -4.28, 0.78, 0.45], ["Si", -13.99, 2.37, -13.87], ["Si", -11.4, 2.4, -11.88], ["Si", -12.09, 0.78, -14.71], ["Si", -4.28, 3.92, -11.03], ["Si", -3.58, 5.57, -8.16], ["Si", -11.39, -0.78, -11.85], ["Si", -1.68, 3.95, -8.98], ["Si", -4.3, 3.97, -5.29], ["Si", -14.04, -0.77, -8.13], ["Si", -11.41, -0.79, -6.11], ["Si", -12.12, -2.37, -8.99], ["Si", -14.72, -2.34, -5.29], ["Si", -14.05, -0.77, -2.4], ["Si", -11.4, 5.51, -11.83], ["Si", -12.1, -2.35, -3.28], ["Si", -14.71, 0.78, -10.98], ["Si", -14.05, 2.43, -8.14], ["Si", -11.39, 2.4, -6.15], ["Si", -12.14, 0.83, -8.98], ["Si", -9.48, -5.57, -5.28], ["Si", -8.72, 2.32, -13.91], ["Si", -6.18, 2.32, -11.94], ["Si", -9.53, -2.35, -10.92], ["Si", -8.79, -0.73, -8.13], ["Si", -6.09, -0.92, -6.05], ["Si", -17.41, 3.99, -3.33], ["Ni", -15.66, 0.87, -1.77], ["Ni", -13.12, 2.38, -4.65], ["Ni", -10.49, 2.36, -4.04], ["Ni", -13.07, 0.83, -1.06], ["Ni", -15.66, 7.06, -7.47], ["Ni", -13.04, 2.24, 1.18], ["Ni", -10.49, 2.39, 1.81], ["Ni", -13.01, 7.11, -6.78], ["Ni", -15.69, 4.0, -7.42], ["Ni", -13.1, 5.56, -10.35], ["Ni", -10.43, 5.51, -9.64], ["Ni", -13.02, 3.97, -6.77], ["Ni", -15.74, 3.94, -1.87], ["Ni", -13.11, 5.55, -4.64], ["Ni", -10.47, 5.5, -3.9], ["Ni", -13.0, 3.92, -1.2], ["Ni", -5.19, 3.96, -13.22], ["Ni", -13.08, 5.62, 1.18], ["Ni", -10.49, 5.5, 1.81], ["Ni", -13.03, 10.27, -6.77], ["Ni", -5.16, 0.7, -7.48], ["Ni", -13.11, 8.68, -4.61], ["Ni", -10.49, 8.74, -3.9], ["Ni", -13.07, 7.08, -1.06], ["Ni", -10.37, 3.97, -13.23], ["Ni", -7.87, -0.76, -4.59], ["Ni", -5.37, -0.73, -3.85], ["Ni", -7.78, 3.93, -12.56], ["Ni", -10.46, 0.71, -7.43], ["Ni", -7.8, 2.34, -10.42], ["Ni", -5.26, 2.35, -9.68], ["Ni", -7.65, 0.65, -6.73], ["Ni", -10.45, 0.68, -1.69], ["Ni", -7.79, 2.37, -4.74], ["Ni", -5.26, 2.38, -3.95], ["Ni", -7.74, 0.79, -1.01], ["Ni", -10.36, 7.13, -7.45], ["Ni", -7.95, 2.41, 1.04], ["Ni", -5.22, 2.47, 1.71], ["Ni", -7.85, 7.15, -6.71], ["Ni", -10.39, 4.09, -7.43], ["Ni", -7.92, 5.47, -10.37], ["Ni", -5.25, 5.42, -9.73], ["Ni", -7.71, 4.01, -6.78], ["Ni", -10.45, 4.04, -1.68], ["Ni", -7.88, 5.49, -4.57], ["Ni", -5.3, 5.53, -3.92], ["Ni", -7.73, 4.0, -1.04], ["Ni", -10.39, 10.25, -7.48], ["Ni", -7.87, 5.56, 1.13], ["Ni", -15.73, -0.78, -3.94], ["Ni", -7.79, 10.24, -6.79], ["Ni", -10.39, 7.17, -1.76], ["Ni", -7.93, 8.76, -4.6], ["Ni", -15.7, 2.29, -9.68], ["Ni", -7.82, 7.14, -1.06], ["Ni", -10.42, 7.11, 3.96], ["Ni", -18.37, 2.33, -4.6], ["Ni", -15.77, 2.38, -3.97], ["Ni", -18.24, 0.83, -1.04], ["Ni", -10.44, 10.27, -1.74], ["Ni", -18.44, 5.51, -10.37], ["Ni", -15.68, 5.56, -9.76], ["Ni", -18.36, 4.0, -6.67], ["Ni", -5.19, 0.82, -1.75], ["Ni", -2.67, 2.37, -4.63], ["Ni", -10.49, -3.98, -9.62], ["Ni", -2.58, 0.78, -1.07], ["Ni", -5.19, 7.16, -7.38], ["Ni", -13.09, -3.96, -4.62], ["Ni", -10.48, -3.97, -3.93], ["Ni", -13.02, 0.8, -12.5], ["Ni", -5.18, 4.01, -7.5], ["Ni", -2.64, 5.54, -10.36], ["Ni", -10.48, -0.82, -15.35], ["Ni", -2.59, 3.98, -6.79], ["Ni", -5.19, 3.95, -1.78], ["Ni", -13.11, -0.78, -10.34], ["Ni", -10.51, -0.73, -9.63], ["Ni", -13.03, -2.36, -6.79], ["Ni", -15.63, 3.91, -13.22], ["Ni", -13.12, -0.76, -4.62], ["Ni", -10.47, -0.73, -3.92], ["Ni", -13.04, 3.97, -12.51], ["Ni", -15.68, 0.83, -7.49], ["Ni", -13.1, 2.42, -10.34], ["Ni", -10.51, 2.42, -9.76], ["Ni", -13.05, 0.84, -6.79], ["Ni", -10.38, 0.79, -13.22], ["Ni", -7.93, -3.94, -4.67], ["Ni", -15.66, 2.57, 1.75], ["Ni", -7.87, 0.74, -12.49], ["Ni", -10.42, -2.36, -7.48], ["Ni", -7.91, -0.69, -10.31], ["Ni", -15.76, 5.59, -3.95], ["Ni", -7.81, -2.33, -6.82]]}, "notes_on_the_results": {"doubts": ["A cell changed its shape by 4%, which a film's surroundings might not allow."]}, "run_times": ["relaxations with the learned potential PET-MAD, and not DFT, 4 runs (192 atoms): 35 to 760 s each on 4 vCPUs (AMD EPYC, Intel Xeon).", "PBEsol test for moments, in VASP, 4 runs (192 atoms): 892 to 1,930 s each on 32 vCPUs (AMD EPYC).", "PBEsol relaxation, in VASP, 4 runs (192 atoms): 3,182 to 6,456 s each on 32 vCPUs (AMD EPYC).", "r²SCAN single point with optical matrix elements, in VASP, 6 runs (192 atoms): 1,373 to 2,493 s each on 32 vCPUs (AMD EPYC, Intel Xeon).", "PBEsol single point with optical matrix elements, in VASP, 6 runs (192 atoms): 1,057 to 1,946 s each on 32 vCPUs (AMD EPYC, Intel Xeon).", "LDA single point with optical matrix elements, in VASP, 6 runs (192 atoms): 983 to 2,147 s each on 32 vCPUs (AMD EPYC)."]}